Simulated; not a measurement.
{"formula": "Sr2Mn2SnO8", "space_group": "C2/m", "property": "lattice thermal conductivity", "of": {"temperature_K": 300}, "method": {"name": "the phonons' Boltzmann equation with three-phonon, four-phonon and isotope scattering but none by spins, and wave-like tunnelling between branches, on forces from r²SCAN+U", "program": "The DFT code, phono3py 4.13 and FourPhonon 1.3, with our own scripts for the force constants", "known_error": "In our test of r²SCAN near 300 K on 44 crystals that are bonded in three dimensions, it lay typically 13% above single crystals' measured values and 50% above polycrystals', and one in ten was off by a factor of 2. None of those was a metal or a magnet, or held hydrogen."}, "notes": ["The conductivity is a mean over directions, for the perfect lattice as it is at 0 K, whether or not that survives to this temperature.", "The force constants were fitted to the forces in 54 randomly displaced supercells, with Born charges found by perturbation theory with PBEsol+U, on the crystal as relaxed in that, with a U of 3.9 eV on Mn.", "The forces are those of the antiferromagnetic state that was calculated, at 0 K. Heat that the spins carry is left out, and so is their scattering of phonons. That scattering would lower the lattice's part, above all where the spins are disordered. In our test at 300 K, MnF₂, MnO and MnTe, and NiO and Fe₂O₃ with a U, came out at 0.7 to 1.4 times their measured conductivities, but Cr₂O₃ at 3.4 times.", "The strongest bonds set the cubic forces' share, which says little of a loosely held atom.", "The carriers' medians are weighted by the heat that each mode carries, and that of the free path needn't be the product of the other two. These medians follow whichever modes still carry the heat, so more scattering can raise them.", "Branches are counted from the lowest at each wavevector.", "The phonons' mesh has 630 wavevectors, and a listed mode's share of the heat is that of all its equivalent wavevectors together. The modes nearest Γ also stand for the longer waves that the mesh misses, so their shares, and those of the lowest frequencies, depend on the mesh.", "Tunnelling between branches is in the conductivity, and is left out of the shares of the heat and of the medians.", "The crystal is taken as perfectly ordered, and any mixing of its elements on one kind of site, as in a solid solution, would usually lower the conductivity, and greatly if their masses differ widely.", "An element's sites are numbered in the order in which the structure lists them.", "The heat capacity and the diffusivity too are the vibrations' alone.", "Wavevectors q are in the reciprocal axes of the conventional cell.", "The values leave out spin–orbit coupling.", "The remaining notes are on the crystal's structure and ground state.", "In our tests on oxides, the gap in r²SCAN with a U missed measured ones by 0.5 eV on average, and was about as often too wide as too narrow.", "r²SCAN+U can choose the wrong magnetic order, or give one to a crystal that really has none."], "structure": {"cell": {"a": 11.716, "b": 5.927, "c": 5.321, "beta": 109.77}, "sites": [["Sr", "4i", 0.2775, 0, 0.3213], ["Mn", "4g", 0, 0.2605, 0], ["Sn", "2c", 0, 0, 0.5], ["O", "4i", 0.0936, 0, 0.9122], ["O", "4i", 0.405, 0, 0.0445], ["O", "8j", 0.0973, 0.2323, 0.368]], "relaxed_in": "r²SCAN+U (U = 1.7 eV on Mn)", "starting_structure": "a calculated one from the Open Quantum Materials Database"}, "values": {"conductivity_W_per_m_K": 11, "conductivity_by_axis_W_per_m_K": {"a": 9.4, "b": 9.7, "c": 14}, "isotopically_pure_conductivity_W_per_m_K": 11, "conductivity_in_100_nm_grains_W_per_m_K": 6.5, "conductivity_by_axis_within_one_100_nm_grain_W_per_m_K": {"a": 5.4, "b": 6.4, "c": 7.9}, "frequency_below_which_heat_is_carried_in_100_nm_grains_cm-1": {"50%": 87, "90%": 261}, "percent_of_heat_by_the_lowest_three_branches_in_100_nm_grains": 69, "lattice_thermal_diffusivity_mm2_per_s": 4.7, "isochoric_heat_capacity_MJ_per_m3_K": 2.37, "heat_carriers": {"median_free_path_nm": 63, "median_speed_km_per_s": 3.2, "median_lifetime_ps": 17, "percent_of_heat_capacity_that_carries_half_the_heat": 0.96}, "frequency_below_which_heat_is_carried_cm-1": {"50%": 68, "90%": 184}, "percent_of_heat_by_frequency_cm-1": {"0 to 50": 29, "50 to 100": 43, "100 to 150": 14, "150 to 200": 4, "200 to 250": 3, "250 to 300": 2, "over 300": 5}, "percent_of_heat_by_branch": {"1": 26, "2": 27, "3": 28, "4": 3, "5": 2, "6": 2, "7 to 39": 13}, "modes_that_carry_the_most_heat": [{"branch": 3, "at": "q = (1/5, 0, 0)", "equivalent_wavevectors": 2, "frequency_cm-1": 37, "speed_km_per_s": 6.2, "lifetime_ps": 75, "percent_of_heat": 2.9}, {"branch": 3, "at": "q = (0, 0, 1/9)", "equivalent_wavevectors": 2, "frequency_cm-1": 52, "speed_km_per_s": 6.9, "lifetime_ps": 43, "percent_of_heat": 2.6}, {"branch": 3, "at": "q = (1/5, 0, −1/9)", "equivalent_wavevectors": 2, "frequency_cm-1": 54, "speed_km_per_s": 6.9, "lifetime_ps": 38, "percent_of_heat": 2.2}, {"branch": 3, "at": "q = (1/5, 1/7, −1/9)", "equivalent_wavevectors": 4, "frequency_cm-1": 67, "speed_km_per_s": 5.9, "lifetime_ps": 25, "percent_of_heat": 2.0}, {"branch": 3, "at": "q = (0, 1/7, 1/9)", "equivalent_wavevectors": 4, "frequency_cm-1": 71, "speed_km_per_s": 6.1, "lifetime_ps": 21, "percent_of_heat": 1.8}, {"branch": 1, "at": "q = (1/5, 1/7, 0)", "equivalent_wavevectors": 4, "frequency_cm-1": 32, "speed_km_per_s": 3.9, "lifetime_ps": 52, "percent_of_heat": 1.8}, {"branch": 1, "at": "q = (1/5, 0, −1/9)", "equivalent_wavevectors": 2, "frequency_cm-1": 20, "speed_km_per_s": 3.1, "lifetime_ps": 150, "percent_of_heat": 1.8}, {"branch": 3, "at": "q = (0, 1/7, 0)", "equivalent_wavevectors": 2, "frequency_cm-1": 50, "speed_km_per_s": 5.8, "lifetime_ps": 35, "percent_of_heat": 1.8}], "heat_capacity_weighted_anharmonic_linewidth_percent_of_frequency": 1.1, "cubic_forces_at_classical_thermal_displacements_percent_of_harmonic": 14, "four_phonon_percent_of_heat_carrying_phonons_scattering": 3, "tunnelling_percent_of_conductivity": 2}, "ground_state": {"method": "r²SCAN+U", "program": "dft", "energy_above_hull_meV_per_atom": 53, "magnetic_order": "antiferromagnetic"}, "notes_on_the_results": {"notes": ["The conductivity would be 3% higher without four-phonon scattering, and unchanged in the relaxation-time approximation.", "Our own correction for the longest sound waves, which phono3py's mesh samples poorly, gives 13% of the conductivity.", "The grains' walls are taken to scatter every phonon. The conductivity in grains includes 0.25 W/(m K) of tunnelling, which was calculated again with the walls' scattering added to the modes' widths. The values by axis within one grain include tunnelling.", "By the fitted force constants, the lowest optical mode at Γ is 139 cm⁻¹, moving the atoms mostly along b, with 61% of its kinetic energy on Sr, 21% on Mn and 14% on O; and the lowest mode of the waves that double the cell, at the zone-boundary point q = (1, 0, 0), is 63 cm⁻¹, moving the atoms mostly along b, with 32% of its kinetic energy on O (12% on O3 and 10% on O2), 31% on Mn and 30% on Sn. A mode can be low because its atoms are heavy, so these shares needn't show which atom is held most loosely.", "A separate calculation of its harmonic spectrum, by frozen waves, found no imaginary mode at its own wavevectors."]}, "run_times": {"this_property": ["Drawing of randomly displaced supercells: 2 s on 4 vCPUs (AMD EPYC).", "r²SCAN+U single point, 58 runs (spin-polarised): from 9 s (78 atoms, 2 k-points) to 80 s (130 atoms, 6 k-points) on 16 vCPUs, summing to 35 min.", "PBEsol+U single point (26 atoms, 30 k-points, spin-polarised): 15 s on 4 vCPUs (AMD EPYC).", "PBEsol+U single point (26 atoms, 120 k-points, spin-polarised): 17 s on 16 vCPUs (AMD EPYC).", "PBEsol+U relaxation (26 atoms, 30 k-points, spin-polarised, 6 steps): 11 s on 16 vCPUs (AMD EPYC).", "PBEsol+U single point with band energies, 3 runs (26 atoms, 120 k-points, spin-polarised): from 24 s (bands at 40 k-points) to 30 s (bands at 56 k-points) on 16 vCPUs (AMD EPYC), summing to 82 s.", "PBEsol+U DFPT permittivity and Born charges with their ground state (26 atoms, 64 k-points, further k-points of its own for the field's response, spin-polarised): 93 s on 16 vCPUs (AMD EPYC).", "phono3py and FourPhonon, phonon Boltzmann transport with three-phonon scattering and randomly sampled four-phonon processes, after a fit of force constants to given forces (13 atoms, 630 three-phonon q-points): 5.1 min on 16 vCPUs (Intel Xeon).", "Together these used 12 vCPU-hours."]}}